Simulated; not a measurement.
{"formula": "Rb2PtAs2", "space_group": "Cmcm", "property": "surface energy and band edges", "of": {"face": "(1 1 0)", "termination": "Rb, with As at 0.75 Å and Rb at 1.26 Å beneath it as cut"}, "method": {"name": "r²SCAN+rVV10 on a slab, with HSE06 for the band edges that are marked so", "program": "dft", "known_error": "In our tests on ten faces, ionisation energies were on average 0.4 eV off in HSE06 and 0.8 in r²SCAN, and up to 1.1 and 1.7 too low (MgO), and seven faces' affinities 0.3 and 0.4 eV off on average, and up to 0.9 and 1.2; the surface energy is untested."}, "notes": ["The band edges are the crystal's own, and leave out the face's states in the gap.", "The cut breaks 16.1 Rb–As (3.46 to 3.75 Å) bonds per nm², besides 8.0 Rb–Rb (3.73 to 3.97 Å) contacts, for the two new faces together.", "The slab is bare and stoichiometric. A learned potential (PET-OMat) chose its cut and starting positions, from which r²SCAN+rVV10 relaxed it, with its middle held. A reconstruction may have been missed.", "The values leave out spin–orbit coupling."], "caution": "Some of these results are doubtful; see the notes after them.", "values": {"surface_energy_J_per_m2": 0.33, "ionisation_energy_eV": 1.57, "electron_affinity_eV": 0.99, "ionisation_energy_hse06_eV": 1.97, "electron_affinity_hse06_eV": 0.8, "gap_at_face_eV": 0.45, "empty_surface_states_below_conduction_bottom_eV": 0.13, "tensile_surface_stress_averaged_over_directions_N_per_m": 0.2, "outer_atoms_move_out_from_slab_middle_A": {"Rb": -0.21}}, "structure": {"cell": {"a": 6.592, "b": 14.595, "c": 6.214}, "sites": [["Rb", "4c", 0, 0.2048, 0.25], ["Rb", "4c", 0, 0.5848, 0.25], ["Pt", "4a", 0, 0, 0], ["As", "8g", 0.1837, 0.8937, 0.25]], "relaxed_in": "r²SCAN+rVV10", "starting_structure": "a calculated one from the Materials Project", "slab": {"atoms": 40, "thickness_A": 24.0, "surface_cell": {"a": 6.21, "b": 8.01, "gamma": 90.0}}}, "ground_state": {"method": "r²SCAN+rVV10", "program": "dft", "energy_above_hull_meV_per_atom": 0, "magnetic_order": "none"}, "notes_on_the_results": {"notes": ["The ionisation energy lies outside the usual range, so it may be wrong.", "The lowest of the face's empty states lies only 1.12 eV under the vacuum level, and so may reach well outside the face.", "The remaining notes are on the crystal's structure and ground state.", "An estimate puts this formula's other structure higher. It rests on a stored DFT result in the DFT code's r²SCAN, shifted by a fit to the scale of the DFT code's r²SCAN+rVV10. Only the shift depends on a structure that a learned potential relaxed.", "At its size, the gap in r²SCAN+rVV10 is typically 20 to 40% too narrow, by our tests, and can be under half the real one."]}, "run_times": {"this_property": ["The learned potential PET-OMat, first guess at the structure, which DFT may not use (10 atoms): 12 s on 4 vCPUs (AMD EPYC).", "The learned potential PET-OMat, screening and relaxations of candidate slabs, 4 runs (at most 128 atoms): from 53 s (1 face) to 6.8 min (13 faces) on 16 vCPUs, summing to 11 min.", "r²SCAN+rVV10 relaxation in a fixed cell, 2 runs (cell with vacuum): 42 s (20 atoms, 16 k-points, 5 steps) and 3.1 min (40 atoms, 8 k-points, 7 steps) on 4 vCPUs.", "r²SCAN+rVV10 relaxation in a fixed cell (40 atoms, 18 k-points, cell with vacuum, 2 steps): 32 s on 16 vCPUs (AMD EPYC).", "r²SCAN+rVV10 single point, 5 runs: from 13 s (10 atoms, 5×5×5 k-mesh) to 4.8 min (40 atoms, 36 k-points, cell with vacuum) on 4 vCPUs (Intel Xeon), summing to 6.8 min.", "r²SCAN+rVV10 single point (10 atoms, 765 k-points): 27 s on 16 vCPUs (AMD EPYC).", "r²SCAN+rVV10 relaxation in a fixed cell, 3 runs (cell with vacuum): from 27 s (30 atoms, 12 k-points, 5 steps) to 75 s (40 atoms, 12 k-points, 4 steps) on 16 vCPUs (Intel Xeon), summing to 2.3 min.", "r²SCAN+rVV10 single point, 5 runs (cell with vacuum): from 18 s (30 atoms, 6 k-points) to 3.4 min (50 atoms, 45 k-points) on 16 vCPUs (Intel Xeon), summing to 6.3 min.", "r²SCAN+rVV10 single point, 3 runs: from 18 s (10 atoms, 135 k-points) to 65 s (30 atoms, 20 k-points, cell with vacuum) on 4 vCPUs (Intel Xeon), summing to 1.8 min.", "r²SCAN+rVV10 single point with band energies, 2 runs (bands at 16 k-points, cell with vacuum): 34 s (30 atoms, 25 k-points) and 73 s (40 atoms, 20 k-points) on 16 vCPUs (Intel Xeon).", "r²SCAN+rVV10 single point with band energies, 2 runs (10 atoms, bands at 1 k-point): 24 s (48 k-points) and 29 s (90 k-points) on 4 vCPUs (Intel Xeon).", "HSE06 single point with band energies (10 atoms, 48 k-points, bands at 1 k-point): 24 s on 16 vCPUs (Intel Xeon).", "HSE06 single point, 2 runs (cell with vacuum): 50 s (20 atoms, 9 k-points) and 73 s (30 atoms, 6 k-points) on 16 vCPUs (Intel Xeon).", "Together these used 7.4 vCPU-hours.", "These runs were for 4 cuts of its faces together."]}}